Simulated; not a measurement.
{"material": "amorphous Lu₂Si₂O₇ on GaN", "family": "amorphous insulators on GaN and silicon carbide", "design": {"channel": "GaN", "host": "Si", "guest": "Lu", "share": 0.5, "nitrogen": 0}, "what": "one periodic stack of amorphous Lu₂Si₂O₇ and GaN(0001), with two interfaces", "formula": "Ga120Lu20H18N120O79Si20", "method": "Quenched from the melt with the learned potential PET-MAD, and partly relaxed in r²SCAN with the channel's inner planes held. The barriers use this stack's line-up, HSE06 edges for the channel, and dielectric-dependent PBE0 edges for the vibrating glass. The channel is two mirrored halves, whose backs are capped with hydrogen and face each other across a gap.", "check_against_measurements": {"summary": "Barriers for holes were compared with 18 photoemission values from three groups, mostly of simple oxides on GaN. A change of insulator within one group's values was 0.63 eV off, against 1.03 eV for predicting no change, but among the metal oxides alone it was hardly better than predicting no change. Barriers for electrons failed the same check (1.6 eV off, no better than no change), and oxynitrides, the interface's own dipole and the other properties are unchecked.", "properties": {"barrier for holes": {"bar": "missed, with an error in a change of 0.63 eV, where 0.5 was allowed and predicting no change gives 1.03", "least_change_taken_as_resolved": "0.65 eV"}}, "failed": {"barrier for electrons": "an error in a change of 1.63 eV, against a bar of 0.50 and 1.60 for predicting no change"}}, "known_limit": "Against 12 measured cases on GaN and SiC, ten of this method's conduction edges were within about 0.8 eV, as often high as low. MgO's was about 3 eV too low, and that of an oxide of Al and Ti 1.5 eV too high. So a change in the barrier for electrons between insulators was no better than predicting none.", "caveats": ["By our own rule, a cell is partly crystallised if its cations' strongest Bragg peak is over half a perfect crystal's. Glassy ones have 0.15 to 0.4 of it, and some lie between.", "The hybrid's gaps of these glasses can miss those of real films by about 2 eV either way. Silica's is 9.9 eV against a measured 8.9 (Afanas'ev and Stesmans, 2000), and MgO's barriers on GaN are 2.3 eV for holes and 0.1 for electrons, against a measured 1.2 and 2.8 (Supardan and colleagues, 2019)."], "against_photoemission": "This very pair wasn't compared. In the check's SiO₂ on GaN, the barrier for holes is within 0.1 eV of the median of 2 series of measurements (whose values span 1.2 eV). This design may miss by another amount.", "quench_ps": 13.8, "partly_crystallised": false, "strongest_bragg_peak_of_the_cations": 0.249, "barriers_ev": {"electrons": 2.844, "holes": 1.42}, "r2scan_gap_at_one_k_point_ev": 2.235, "largest_force_left_ev_angstrom": 0.064, "structure_from_learned_potential": {"lattice_angstrom": [[9.567, 5.524, 0.0], [-9.567, 5.524, 0.0], [0.0, 0.0, 45.465]], "sites_fractional": [["Ga", 0.9955, 0.4963, 0.616], ["Ga", 0.1656, 0.8298, 0.6177], ["Ga", 0.9979, 0.9936, 0.617], ["Ga", 0.1633, 0.3299, 0.6175], ["Ga", 0.3317, 0.662, 0.6177], ["Ga", 0.3284, 0.1585, 0.6182], ["Ga", 0.4946, 0.4888, 0.619], ["Ga", 0.665, 0.8353, 0.6157], ["Ga", 0.5019, 0.9993, 0.6174], ["Ga", 0.6596, 0.3304, 0.6155], ["Ga", 0.8349, 0.6656, 0.6184], ["Ga", 0.8322, 0.1692, 0.6127], ["N", 0.1642, 0.6613, 0.6035], ["N", 0.333, 0.9937, 0.6034], ["N", 0.1641, 0.1633, 0.6033], ["N", 0.3329, 0.4959, 0.604], ["N", 0.4967, 0.8304, 0.603], ["N", 0.4941, 0.3274, 0.6026], ["N", 0.6639, 0.6641, 0.6055], ["N", 0.8312, 0.9997, 0.6024], ["N", 0.6624, 0.1648, 0.6018], ["N", 0.829, 0.498, 0.6028], ["N", 0.9996, 0.8285, 0.6028], ["N", 0.0008, 0.3347, 0.6016], ["Ga", 0.1666, 0.6662, 0.5603], ["Ga", 0.3333, 0.9992, 0.5604], ["Ga", 0.1667, 0.1665, 0.5604], ["Ga", 0.3335, 0.4995, 0.5606], ["Ga", 0.4991, 0.833, 0.56], ["Ga", 0.4987, 0.3325, 0.5599], ["Ga", 0.6662, 0.6656, 0.5609], ["Ga", 0.8335, 0.9996, 0.5594], ["Ga", 0.6652, 0.1662, 0.5592], ["Ga", 0.8329, 0.5001, 0.5599], ["Ga", 0.0002, 0.8325, 0.5601], ["Ga", 0.0013, 0.3345, 0.5591], ["N", 0.0, 0.5, 0.5459], ["N", 0.1667, 0.8333, 0.5459], ["N", 0.0, 0.0, 0.5459], ["N", 0.1667, 0.3333, 0.5459], ["N", 0.3333, 0.6667, 0.5459], ["N", 0.3333, 0.1667, 0.5459], ["N", 0.5, 0.5, 0.5459], ["N", 0.6667, 0.8333, 0.5459], ["N", 0.5, 0.0, 0.5459], ["N", 0.6667, 0.3333, 0.5459], ["N", 0.8333, 0.6667, 0.5459], ["N", 0.8333, 0.1667, 0.5459], ["Ga", 0.0, 0.5, 0.5029], ["Ga", 0.1667, 0.8333, 0.5029], ["Ga", 0.0, 0.0, 0.5029], ["Ga", 0.1667, 0.3333, 0.5029], ["Ga", 0.3333, 0.6667, 0.5029], ["Ga", 0.3333, 0.1667, 0.5029], ["Ga", 0.5, 0.5, 0.5029], ["Ga", 0.6667, 0.8333, 0.5029], ["Ga", 0.5, 0.0, 0.5029], ["Ga", 0.6667, 0.3333, 0.5029], ["Ga", 0.8333, 0.6667, 0.5029], ["Ga", 0.8333, 0.1667, 0.5029], ["N", 0.1667, 0.6667, 0.4888], ["N", 0.3333, 1.0, 0.4888], ["N", 0.1667, 0.1667, 0.4888], ["N", 0.3333, 0.5, 0.4888], ["N", 0.5, 0.8333, 0.4888], ["N", 0.5, 0.3333, 0.4888], ["N", 0.6667, 0.6667, 0.4888], ["N", 0.8333, 1.0, 0.4888], ["N", 0.6667, 0.1667, 0.4888], ["N", 0.8333, 0.5, 0.4888], ["N", 0.0, 0.8333, 0.4888], ["N", 1.0, 0.3333, 0.4888], ["Ga", 0.1667, 0.6667, 0.4458], ["Ga", 0.3333, 1.0, 0.4458], ["Ga", 0.1667, 0.1667, 0.4458], ["Ga", 0.3333, 0.5, 0.4458], ["Ga", 0.5, 0.8333, 0.4458], ["Ga", 0.5, 0.3333, 0.4458], ["Ga", 0.6667, 0.6667, 0.4458], ["Ga", 0.8333, 1.0, 0.4458], ["Ga", 0.6667, 0.1667, 0.4458], ["Ga", 0.8333, 0.5, 0.4458], ["Ga", 0.0, 0.8333, 0.4458], ["Ga", 1.0, 0.3333, 0.4458], ["N", 0.0, 0.5, 0.4317], ["N", 0.1667, 0.8333, 0.4317], ["N", 0.0, 0.0, 0.4317], ["N", 0.1667, 0.3333, 0.4317], ["N", 0.3333, 0.6667, 0.4317], ["N", 0.3333, 0.1667, 0.4317], ["N", 0.5, 0.5, 0.4317], ["N", 0.6667, 0.8333, 0.4317], ["N", 0.5, 0.0, 0.4317], ["N", 0.6667, 0.3333, 0.4317], ["N", 0.8333, 0.6667, 0.4317], ["N", 0.8333, 0.1667, 0.4317], ["Ga", 0.0, 0.5, 0.3886], ["Ga", 0.1667, 0.8333, 0.3886], ["Ga", 0.0, 0.0, 0.3886], ["Ga", 0.1667, 0.3333, 0.3886], ["Ga", 0.3333, 0.6667, 0.3886], ["Ga", 0.3333, 0.1667, 0.3886], ["Ga", 0.5, 0.5, 0.3886], ["Ga", 0.6667, 0.8333, 0.3886], ["Ga", 0.5, 0.0, 0.3886], ["Ga", 0.6667, 0.3333, 0.3886], ["Ga", 0.8333, 0.6667, 0.3886], ["Ga", 0.8333, 0.1667, 0.3886], ["N", 0.1667, 0.6667, 0.3745], ["N", 0.3333, 1.0, 0.3745], ["N", 0.1667, 0.1667, 0.3745], ["N", 0.3333, 0.5, 0.3745], ["N", 0.5, 0.8333, 0.3745], ["N", 0.5, 0.3333, 0.3745], ["N", 0.6667, 0.6667, 0.3745], ["N", 0.8333, 1.0, 0.3745], ["N", 0.6667, 0.1667, 0.3745], ["N", 0.8333, 0.5, 0.3745], ["N", 0.0, 0.8333, 0.3745], ["N", 1.0, 0.3333, 0.3745], ["H", 0.3333, 1.0, 0.3521], ["H", 0.1667, 0.1667, 0.3521], ["H", 0.3333, 0.5, 0.3521], ["H", 0.5, 0.8333, 0.3521], ["H", 0.6667, 0.6667, 0.3521], ["H", 0.6667, 0.1667, 0.3521], ["H", 0.8333, 0.5, 0.3521], ["H", 0.0, 0.8333, 0.3521], ["H", 1.0, 0.3333, 0.3521], ["Ga", 0.0041, 0.503, 0.0011], ["Ga", 0.1706, 0.8355, 0.0003], ["Ga", 0.0061, 0.0013, 0.9996], ["Ga", 0.1699, 0.3305, 0.0001], ["Ga", 0.336, 0.6717, 0.0015], ["Ga", 0.3391, 0.1683, 0.0014], ["Ga", 0.5096, 0.5041, 0.0005], ["Ga", 0.6726, 0.8352, 0.0035], ["Ga", 0.5024, 0.0005, 0.0034], ["Ga", 0.6724, 0.3313, 0.9969], ["Ga", 0.8347, 0.6669, 0.0005], ["Ga", 0.8333, 0.1658, 0.9986], ["N", 0.1701, 0.6701, 0.0153], ["N", 0.3351, 0.0006, 0.0153], ["N", 0.1699, 0.167, 0.0152], ["N", 0.3369, 0.5018, 0.0124], ["N", 0.5044, 0.8334, 0.0157], ["N", 0.5086, 0.3364, 0.013], ["N", 0.6711, 0.6683, 0.0161], ["N", 0.841, 0.0046, 0.0137], ["N", 0.6698, 0.1674, 0.0144], ["N", 0.8339, 0.4995, 0.0134], ["N", 0.0034, 0.8336, 0.0134], ["N", 0.0022, 0.3318, 0.0128], ["Ga", 0.1669, 0.6674, 0.0577], ["Ga", 0.3329, 0.9999, 0.0578], ["Ga", 0.1669, 0.1665, 0.0575], ["Ga", 0.3338, 0.5001, 0.0567], ["Ga", 0.5004, 0.8331, 0.0582], ["Ga", 0.5021, 0.3339, 0.0566], ["Ga", 0.6673, 0.6665, 0.0581], ["Ga", 0.8353, 0.0017, 0.0571], ["Ga", 0.6678, 0.1678, 0.0571], ["Ga", 0.8326, 0.4995, 0.0566], ["Ga", 0.0005, 0.8335, 0.0569], ["Ga", 0.0001, 0.3327, 0.0566], ["N", 0.0, 0.5, 0.0712], ["N", 0.1667, 0.8333, 0.0712], ["N", 0.0, 0.0, 0.0712], ["N", 0.1667, 0.3333, 0.0712], ["N", 0.3333, 0.6667, 0.0712], ["N", 0.3333, 0.1667, 0.0712], ["N", 0.5, 0.5, 0.0712], ["N", 0.6667, 0.8333, 0.0712], ["N", 0.5, 0.0, 0.0712], ["N", 0.6667, 0.3333, 0.0712], ["N", 0.8333, 0.6667, 0.0712], ["N", 0.8333, 0.1667, 0.0712], ["Ga", 0.0, 0.5, 0.1142], ["Ga", 0.1667, 0.8333, 0.1142], ["Ga", 0.0, 0.0, 0.1142], ["Ga", 0.1667, 0.3333, 0.1142], ["Ga", 0.3333, 0.6667, 0.1142], ["Ga", 0.3333, 0.1667, 0.1142], ["Ga", 0.5, 0.5, 0.1142], ["Ga", 0.6667, 0.8333, 0.1142], ["Ga", 0.5, 0.0, 0.1142], ["Ga", 0.6667, 0.3333, 0.1142], ["Ga", 0.8333, 0.6667, 0.1142], ["Ga", 0.8333, 0.1667, 0.1142], ["N", 0.1667, 0.6667, 0.1283], ["N", 0.3333, 1.0, 0.1283], ["N", 0.1667, 0.1667, 0.1283], ["N", 0.3333, 0.5, 0.1283], ["N", 0.5, 0.8333, 0.1283], ["N", 0.5, 0.3333, 0.1283], ["N", 0.6667, 0.6667, 0.1283], ["N", 0.8333, 1.0, 0.1283], ["N", 0.6667, 0.1667, 0.1283], ["N", 0.8333, 0.5, 0.1283], ["N", 0.0, 0.8333, 0.1283], ["N", 1.0, 0.3333, 0.1283], ["Ga", 0.1667, 0.6667, 0.1714], ["Ga", 0.3333, 1.0, 0.1714], ["Ga", 0.1667, 0.1667, 0.1714], ["Ga", 0.3333, 0.5, 0.1714], ["Ga", 0.5, 0.8333, 0.1714], ["Ga", 0.5, 0.3333, 0.1714], ["Ga", 0.6667, 0.6667, 0.1714], ["Ga", 0.8333, 1.0, 0.1714], ["Ga", 0.6667, 0.1667, 0.1714], ["Ga", 0.8333, 0.5, 0.1714], ["Ga", 0.0, 0.8333, 0.1714], ["Ga", 1.0, 0.3333, 0.1714], ["N", 0.0, 0.5, 0.1855], ["N", 0.1667, 0.8333, 0.1855], ["N", 0.0, 0.0, 0.1855], ["N", 0.1667, 0.3333, 0.1855], ["N", 0.3333, 0.6667, 0.1855], ["N", 0.3333, 0.1667, 0.1855], ["N", 0.5, 0.5, 0.1855], ["N", 0.6667, 0.8333, 0.1855], ["N", 0.5, 0.0, 0.1855], ["N", 0.6667, 0.3333, 0.1855], ["N", 0.8333, 0.6667, 0.1855], ["N", 0.8333, 0.1667, 0.1855], ["Ga", 0.0, 0.5, 0.2285], ["Ga", 0.1667, 0.8333, 0.2285], ["Ga", 0.0, 0.0, 0.2285], ["Ga", 0.1667, 0.3333, 0.2285], ["Ga", 0.3333, 0.6667, 0.2285], ["Ga", 0.3333, 0.1667, 0.2285], ["Ga", 0.5, 0.5, 0.2285], ["Ga", 0.6667, 0.8333, 0.2285], ["Ga", 0.5, 0.0, 0.2285], ["Ga", 0.6667, 0.3333, 0.2285], ["Ga", 0.8333, 0.6667, 0.2285], ["Ga", 0.8333, 0.1667, 0.2285], ["N", 0.1667, 0.6667, 0.2426], ["N", 0.3333, 1.0, 0.2426], ["N", 0.1667, 0.1667, 0.2426], ["N", 0.3333, 0.5, 0.2426], ["N", 0.5, 0.8333, 0.2426], ["N", 0.5, 0.3333, 0.2426], ["N", 0.6667, 0.6667, 0.2426], ["N", 0.8333, 1.0, 0.2426], ["N", 0.6667, 0.1667, 0.2426], ["N", 0.8333, 0.5, 0.2426], ["N", 0.0, 0.8333, 0.2426], ["N", 1.0, 0.3333, 0.2426], ["H", 0.3333, 1.0, 0.265], ["H", 0.1667, 0.1667, 0.265], ["H", 0.3333, 0.5, 0.265], ["H", 0.5, 0.8333, 0.265], ["H", 0.6667, 0.6667, 0.265], ["H", 0.6667, 0.1667, 0.265], ["H", 0.8333, 0.5, 0.265], ["H", 0.0, 0.8333, 0.265], ["H", 1.0, 0.3333, 0.265], ["O", 0.9499, 0.7411, 0.827], ["O", 0.6322, 0.6434, 0.8642], ["O", 0.9356, 0.2824, 0.846], ["Si", 0.2576, 0.6246, 0.8434], ["Lu", 0.7356, 0.7352, 0.8206], ["Si", 0.0994, 0.1029, 0.8829], ["O", 0.0744, 0.0529, 0.812], ["O", 0.0489, 0.9385, 0.8826], ["Si", 0.4252, 0.523, 0.7882], ["O", 0.6296, 0.0455, 0.752], ["O", 0.0879, 0.5386, 0.8536], ["O", 0.3702, 0.6902, 0.8693], ["Lu", 0.8463, 0.1662, 0.7424], ["Lu", 0.8952, 0.7419, 0.7506], ["O", 0.189, 0.2215, 0.8574], ["O", 0.5425, 0.6919, 0.9203], ["O", 0.5312, 0.9904, 0.6589], ["Si", 0.9764, 0.4249, 0.8291], ["O", 0.2856, 0.5182, 0.7762], ["O", 0.4788, 0.9672, 0.9634], ["O", 0.6831, 0.134, 0.9099], ["O", 0.0231, 0.5236, 0.9624], ["O", 0.2373, 0.9774, 0.775], ["O", 0.1019, 0.8354, 0.7252], ["Lu", 0.4325, 0.4302, 0.8542], ["O", 0.7161, 0.7189, 0.7241], ["O", 0.0176, 0.6533, 0.9136], ["Lu", 0.9979, 0.8218, 0.9234], ["Lu", 0.7797, 0.0924, 0.8639], ["Lu", 0.9973, 0.6604, 0.6854], ["O", 0.6596, 0.8441, 0.6583], ["O", 0.8025, 0.3116, 0.7027], ["O", 0.4661, 0.6012, 0.7068], ["Si", 0.6782, 0.6946, 0.9466], ["O", 0.1552, 0.5083, 0.9158], ["O", 0.692, 0.3127, 0.9571], ["Lu", 0.3383, 0.5179, 0.9339], ["Si", 0.5134, 0.8984, 0.7408], ["Lu", 0.2528, 0.4868, 0.6896], ["O", 0.4972, 0.1789, 0.8029], ["O", 0.5228, 0.6383, 0.8117], ["O", 0.767, 0.5988, 0.7879], ["Si", 0.4932, 0.1626, 0.8381], ["Si", 0.9186, 0.0097, 0.8006], ["Lu", 0.9832, 0.1337, 0.678], ["O", 0.8595, 0.3675, 0.7546], ["O", 0.8347, 0.1999, 0.6536], ["O", 0.5165, 0.5276, 0.759], ["O", 0.1946, 0.8441, 0.9585], ["O", 0.7728, 0.7544, 0.9138], ["O", 0.5189, 0.2999, 0.8552], ["O", 0.6022, 0.3339, 0.7323], ["O", 0.9728, 0.1388, 0.8891], ["Si", 0.8108, 0.3234, 0.6671], ["Si", 0.6368, 0.9562, 0.6783], ["O", 0.9714, 0.9748, 0.6559], ["O", 0.3483, 0.8628, 0.74], ["Si", 0.6452, 0.7407, 0.8911], ["O", 0.5302, 0.7705, 0.754], ["O", 0.5031, 0.4693, 0.6598], ["O", 0.0215, 0.6591, 0.7786], ["O", 0.7981, 0.1459, 0.958], ["Si", 0.1581, 0.2438, 0.7325], ["Si", 0.0234, 0.5232, 0.9273], ["O", 0.8326, 0.6604, 0.6596], ["Lu", 0.6183, 0.9442, 0.9318], ["Si", 0.3337, 0.8408, 0.9479], ["Si", 0.2513, 0.9439, 0.7411], ["Lu", 0.4419, 0.2709, 0.689], ["O", 0.3353, 0.6991, 0.9602], ["O", 0.2244, 0.2351, 0.763], ["O", 0.6867, 0.8346, 0.9626], ["O", 0.8927, 0.3704, 0.9171], ["O", 0.3877, 0.3726, 0.8041], ["Si", 0.5562, 0.6561, 0.7364], ["Si", 0.9021, 0.6096, 0.8044], ["O", 0.9505, 0.4726, 0.6578], ["O", 0.197, 0.1578, 0.9131], ["O", 0.8099, 0.961, 0.829], ["O", 0.7738, 0.0488, 0.6979], ["Lu", 0.1055, 0.5288, 0.7575], ["O", 0.8191, 0.6929, 0.9606], ["O", 0.2574, 0.4752, 0.8368], ["O", 0.0475, 0.0196, 0.9588], ["O", 0.328, 0.1686, 0.9616], ["O", 0.3367, 0.139, 0.657], ["O", 0.6568, 0.8914, 0.8854], ["O", 0.6677, 0.3173, 0.6568], ["O", 0.3883, 0.8721, 0.9145], ["Lu", 0.4283, 0.2376, 0.7671], ["O", 0.3492, 0.0947, 0.7255], ["O", 0.014, 0.1027, 0.7236], ["O", 0.1658, 0.618, 0.7075], ["O", 0.1623, 0.804, 0.658], ["O", 0.8521, 0.5612, 0.7219], ["Lu", 0.6572, 0.6635, 0.6775], ["O", 0.2714, 0.7651, 0.828], ["Si", 0.7688, 0.3948, 0.7301], ["Lu", 0.4101, 0.8971, 0.8671], ["Lu", 0.1239, 0.3696, 0.8791], ["O", 0.8596, 0.467, 0.8224], ["O", 0.5871, 0.0883, 0.8495], ["Lu", 0.1642, 0.9122, 0.8185], ["O", 0.2766, 0.3022, 0.7067], ["O", 0.3342, 0.0275, 0.8477], ["O", 0.1947, 0.311, 0.9591], ["O", 0.0972, 0.3554, 0.7306], ["O", 0.1381, 0.3285, 0.6576], ["O", 0.5411, 0.5488, 0.9603], ["O", 0.8541, 0.8691, 0.7807], ["Lu", 0.3183, 0.8087, 0.6847], ["Lu", 0.1558, 0.2891, 0.805], ["O", 0.5233, 0.873, 0.7049], ["Si", 0.1917, 0.1641, 0.9481], ["Si", 0.7645, 0.2489, 0.936], ["O", 0.3334, 0.6609, 0.6583], ["O", 0.9346, 0.1455, 0.7836], ["O", 0.0495, 0.4213, 0.7991], ["O", 0.336, 0.4337, 0.8943]]}, "structure_after_r2scan": {"lattice_angstrom": [[9.567, 5.524, 0.0], [-9.567, 5.524, 0.0], [0.0, 0.0, 45.465]], "sites_fractional": [["Ga", 0.9966, 0.4977, 0.6157], ["Ga", 0.1659, 0.8303, 0.617], ["Ga", 0.9987, 0.9955, 0.6171], ["Ga", 0.164, 0.3314, 0.6177], ["Ga", 0.3317, 0.6635, 0.6182], ["Ga", 0.3299, 0.1595, 0.6186], ["Ga", 0.4952, 0.4903, 0.6191], ["Ga", 0.6649, 0.8357, 0.6162], ["Ga", 0.5026, 0.0002, 0.6174], ["Ga", 0.6606, 0.3314, 0.6153], ["Ga", 0.8345, 0.6661, 0.6182], ["Ga", 0.833, 0.1701, 0.6131], ["N", 0.1648, 0.6619, 0.6031], ["N", 0.3342, 0.9952, 0.6034], ["N", 0.1657, 0.1648, 0.6035], ["N", 0.3335, 0.4976, 0.6041], ["N", 0.4973, 0.8312, 0.6031], ["N", 0.4949, 0.3287, 0.6027], ["N", 0.6639, 0.6652, 0.6052], ["N", 0.831, 0.0003, 0.6025], ["N", 0.6633, 0.1656, 0.6017], ["N", 0.8298, 0.4991, 0.6025], ["N", 0.9994, 0.83, 0.6028], ["N", 0.0013, 0.3353, 0.6015], ["Ga", 0.1668, 0.6662, 0.5602], ["Ga", 0.3337, 0.9997, 0.5605], ["Ga", 0.167, 0.1668, 0.5607], ["Ga", 0.3335, 0.4997, 0.5609], ["Ga", 0.4992, 0.8331, 0.5602], ["Ga", 0.4987, 0.3327, 0.5602], ["Ga", 0.6661, 0.6658, 0.561], ["Ga", 0.8334, 0.9997, 0.5597], ["Ga", 0.6653, 0.1662, 0.5593], ["Ga", 0.833, 0.5004, 0.5599], ["Ga", 0.0, 0.8327, 0.5602], ["Ga", 0.0014, 0.3345, 0.5593], ["N", 0.0, 0.5, 0.5459], ["N", 0.1667, 0.8333, 0.5459], ["N", 0.0, 0.0, 0.5459], ["N", 0.1667, 0.3333, 0.5459], ["N", 0.3333, 0.6667, 0.5459], ["N", 0.3333, 0.1667, 0.5459], ["N", 0.5, 0.5, 0.5459], ["N", 0.6667, 0.8333, 0.5459], ["N", 0.5, 0.0, 0.5459], ["N", 0.6667, 0.3333, 0.5459], ["N", 0.8333, 0.6667, 0.5459], ["N", 0.8333, 0.1667, 0.5459], ["Ga", 0.0, 0.5, 0.5029], ["Ga", 0.1667, 0.8333, 0.5029], ["Ga", 0.0, 0.0, 0.5029], ["Ga", 0.1667, 0.3333, 0.5029], ["Ga", 0.3333, 0.6667, 0.5029], ["Ga", 0.3333, 0.1667, 0.5029], ["Ga", 0.5, 0.5, 0.5029], ["Ga", 0.6667, 0.8333, 0.5029], ["Ga", 0.5, 0.0, 0.5029], ["Ga", 0.6667, 0.3333, 0.5029], ["Ga", 0.8333, 0.6667, 0.5029], ["Ga", 0.8333, 0.1667, 0.5029], ["N", 0.1667, 0.6667, 0.4888], ["N", 0.3333, 1.0, 0.4888], ["N", 0.1667, 0.1667, 0.4888], ["N", 0.3333, 0.5, 0.4888], ["N", 0.5, 0.8333, 0.4888], ["N", 0.5, 0.3333, 0.4888], ["N", 0.6667, 0.6667, 0.4888], ["N", 0.8333, 1.0, 0.4888], ["N", 0.6667, 0.1667, 0.4888], ["N", 0.8333, 0.5, 0.4888], ["N", 0.0, 0.8333, 0.4888], ["N", 1.0, 0.3333, 0.4888], ["Ga", 0.1667, 0.6667, 0.4458], ["Ga", 0.3333, 1.0, 0.4458], ["Ga", 0.1667, 0.1667, 0.4458], ["Ga", 0.3333, 0.5, 0.4458], ["Ga", 0.5, 0.8333, 0.4458], ["Ga", 0.5, 0.3333, 0.4458], ["Ga", 0.6667, 0.6667, 0.4458], ["Ga", 0.8333, 1.0, 0.4458], ["Ga", 0.6667, 0.1667, 0.4458], ["Ga", 0.8333, 0.5, 0.4458], ["Ga", 0.0, 0.8333, 0.4458], ["Ga", 1.0, 0.3333, 0.4458], ["N", 0.0, 0.5, 0.4317], ["N", 0.1667, 0.8333, 0.4317], ["N", 0.0, 0.0, 0.4317], ["N", 0.1667, 0.3333, 0.4317], ["N", 0.3333, 0.6667, 0.4317], ["N", 0.3333, 0.1667, 0.4317], ["N", 0.5, 0.5, 0.4317], ["N", 0.6667, 0.8333, 0.4317], ["N", 0.5, 0.0, 0.4317], ["N", 0.6667, 0.3333, 0.4317], ["N", 0.8333, 0.6667, 0.4317], ["N", 0.8333, 0.1667, 0.4317], ["Ga", 0.0, 0.5, 0.3886], ["Ga", 0.1667, 0.8333, 0.3886], ["Ga", 0.0, 0.0, 0.3886], ["Ga", 0.1667, 0.3333, 0.3886], ["Ga", 0.3333, 0.6667, 0.3886], ["Ga", 0.3333, 0.1667, 0.3886], ["Ga", 0.5, 0.5, 0.3886], ["Ga", 0.6667, 0.8333, 0.3886], ["Ga", 0.5, 0.0, 0.3886], ["Ga", 0.6667, 0.3333, 0.3886], ["Ga", 0.8333, 0.6667, 0.3886], ["Ga", 0.8333, 0.1667, 0.3886], ["N", 0.1667, 0.6667, 0.3745], ["N", 0.3333, 1.0, 0.3745], ["N", 0.1667, 0.1667, 0.3745], ["N", 0.3333, 0.5, 0.3745], ["N", 0.5, 0.8333, 0.3745], ["N", 0.5, 0.3333, 0.3745], ["N", 0.6667, 0.6667, 0.3745], ["N", 0.8333, 1.0, 0.3745], ["N", 0.6667, 0.1667, 0.3745], ["N", 0.8333, 0.5, 0.3745], ["N", 0.0, 0.8333, 0.3745], ["N", 1.0, 0.3333, 0.3745], ["H", 0.3333, 1.0, 0.3521], ["H", 0.1667, 0.1667, 0.3521], ["H", 0.3333, 0.5, 0.3521], ["H", 0.5, 0.8333, 0.3521], ["H", 0.6667, 0.6667, 0.3521], ["H", 0.6667, 0.1667, 0.3521], ["H", 0.8333, 0.5, 0.3521], ["H", 0.0, 0.8333, 0.3521], ["H", 1.0, 0.3333, 0.3521], ["Ga", 0.0018, 0.5049, 0.0008], ["Ga", 0.1681, 0.8362, 0.0001], ["Ga", 0.0041, 0.0023, 0.9995], ["Ga", 0.1681, 0.3311, 1.0], ["Ga", 0.3346, 0.6736, 0.0014], ["Ga", 0.3369, 0.1688, 0.0007], ["Ga", 0.5076, 0.5053, 0.0001], ["Ga", 0.6709, 0.8365, 0.0031], ["Ga", 0.5008, 0.0021, 0.0033], ["Ga", 0.6702, 0.3322, 0.9968], ["Ga", 0.8328, 0.6677, 0.9998], ["Ga", 0.8311, 0.1673, 0.9979], ["N", 0.1684, 0.6711, 0.0152], ["N", 0.3333, 0.0018, 0.0152], ["N", 0.1684, 0.1679, 0.0151], ["N", 0.3352, 0.503, 0.0124], ["N", 0.5032, 0.8349, 0.0156], ["N", 0.5061, 0.3371, 0.0128], ["N", 0.6697, 0.6696, 0.0158], ["N", 0.8393, 0.0062, 0.0135], ["N", 0.6686, 0.1686, 0.0143], ["N", 0.8313, 0.5005, 0.0135], ["N", 0.0013, 0.8343, 0.0133], ["N", 0.0007, 0.3337, 0.0124], ["Ga", 0.1667, 0.6675, 0.0575], ["Ga", 0.3327, 0.0001, 0.0576], ["Ga", 0.1668, 0.1666, 0.0574], ["Ga", 0.3336, 0.5003, 0.0565], ["Ga", 0.5003, 0.8333, 0.058], ["Ga", 0.5017, 0.3339, 0.0563], ["Ga", 0.6673, 0.6667, 0.0578], ["Ga", 0.8351, 0.002, 0.0568], ["Ga", 0.6677, 0.168, 0.057], ["Ga", 0.832, 0.4997, 0.0565], ["Ga", 0.0001, 0.8333, 0.0567], ["Ga", 0.9998, 0.3329, 0.0563], ["N", 0.0, 0.5, 0.0712], ["N", 0.1667, 0.8333, 0.0712], ["N", 0.0, 0.0, 0.0712], ["N", 0.1667, 0.3333, 0.0712], ["N", 0.3333, 0.6667, 0.0712], ["N", 0.3333, 0.1667, 0.0712], ["N", 0.5, 0.5, 0.0712], ["N", 0.6667, 0.8333, 0.0712], ["N", 0.5, 0.0, 0.0712], ["N", 0.6667, 0.3333, 0.0712], ["N", 0.8333, 0.6667, 0.0712], ["N", 0.8333, 0.1667, 0.0712], ["Ga", 0.0, 0.5, 0.1142], ["Ga", 0.1667, 0.8333, 0.1142], ["Ga", 0.0, 0.0, 0.1142], ["Ga", 0.1667, 0.3333, 0.1142], ["Ga", 0.3333, 0.6667, 0.1142], ["Ga", 0.3333, 0.1667, 0.1142], ["Ga", 0.5, 0.5, 0.1142], ["Ga", 0.6667, 0.8333, 0.1142], ["Ga", 0.5, 0.0, 0.1142], ["Ga", 0.6667, 0.3333, 0.1142], ["Ga", 0.8333, 0.6667, 0.1142], ["Ga", 0.8333, 0.1667, 0.1142], ["N", 0.1667, 0.6667, 0.1283], ["N", 0.3333, 1.0, 0.1283], ["N", 0.1667, 0.1667, 0.1283], ["N", 0.3333, 0.5, 0.1283], ["N", 0.5, 0.8333, 0.1283], ["N", 0.5, 0.3333, 0.1283], ["N", 0.6667, 0.6667, 0.1283], ["N", 0.8333, 1.0, 0.1283], ["N", 0.6667, 0.1667, 0.1283], ["N", 0.8333, 0.5, 0.1283], ["N", 0.0, 0.8333, 0.1283], ["N", 1.0, 0.3333, 0.1283], ["Ga", 0.1667, 0.6667, 0.1714], ["Ga", 0.3333, 1.0, 0.1714], ["Ga", 0.1667, 0.1667, 0.1714], ["Ga", 0.3333, 0.5, 0.1714], ["Ga", 0.5, 0.8333, 0.1714], ["Ga", 0.5, 0.3333, 0.1714], ["Ga", 0.6667, 0.6667, 0.1714], ["Ga", 0.8333, 1.0, 0.1714], ["Ga", 0.6667, 0.1667, 0.1714], ["Ga", 0.8333, 0.5, 0.1714], ["Ga", 0.0, 0.8333, 0.1714], ["Ga", 1.0, 0.3333, 0.1714], ["N", 0.0, 0.5, 0.1855], ["N", 0.1667, 0.8333, 0.1855], ["N", 0.0, 0.0, 0.1855], ["N", 0.1667, 0.3333, 0.1855], ["N", 0.3333, 0.6667, 0.1855], ["N", 0.3333, 0.1667, 0.1855], ["N", 0.5, 0.5, 0.1855], ["N", 0.6667, 0.8333, 0.1855], ["N", 0.5, 0.0, 0.1855], ["N", 0.6667, 0.3333, 0.1855], ["N", 0.8333, 0.6667, 0.1855], ["N", 0.8333, 0.1667, 0.1855], ["Ga", 0.0, 0.5, 0.2285], ["Ga", 0.1667, 0.8333, 0.2285], ["Ga", 0.0, 0.0, 0.2285], ["Ga", 0.1667, 0.3333, 0.2285], ["Ga", 0.3333, 0.6667, 0.2285], ["Ga", 0.3333, 0.1667, 0.2285], ["Ga", 0.5, 0.5, 0.2285], ["Ga", 0.6667, 0.8333, 0.2285], ["Ga", 0.5, 0.0, 0.2285], ["Ga", 0.6667, 0.3333, 0.2285], ["Ga", 0.8333, 0.6667, 0.2285], ["Ga", 0.8333, 0.1667, 0.2285], ["N", 0.1667, 0.6667, 0.2426], ["N", 0.3333, 1.0, 0.2426], ["N", 0.1667, 0.1667, 0.2426], ["N", 0.3333, 0.5, 0.2426], ["N", 0.5, 0.8333, 0.2426], ["N", 0.5, 0.3333, 0.2426], ["N", 0.6667, 0.6667, 0.2426], ["N", 0.8333, 1.0, 0.2426], ["N", 0.6667, 0.1667, 0.2426], ["N", 0.8333, 0.5, 0.2426], ["N", 0.0, 0.8333, 0.2426], ["N", 1.0, 0.3333, 0.2426], ["H", 0.3333, 1.0, 0.265], ["H", 0.1667, 0.1667, 0.265], ["H", 0.3333, 0.5, 0.265], ["H", 0.5, 0.8333, 0.265], ["H", 0.6667, 0.6667, 0.265], ["H", 0.6667, 0.1667, 0.265], ["H", 0.8333, 0.5, 0.265], ["H", 0.0, 0.8333, 0.265], ["H", 1.0, 0.3333, 0.265], ["O", 0.9341, 0.7341, 0.8269], ["O", 0.6158, 0.6406, 0.864], ["O", 0.9249, 0.2815, 0.8459], ["Si", 0.2426, 0.6256, 0.8441], ["Lu", 0.7233, 0.7364, 0.8202], ["Si", 0.0868, 0.1037, 0.8825], ["O", 0.0641, 0.0538, 0.8128], ["O", 0.0353, 0.9391, 0.8814], ["Si", 0.4145, 0.5369, 0.7891], ["O", 0.6284, 0.0485, 0.7521], ["O", 0.0719, 0.5378, 0.8536], ["O", 0.3513, 0.6912, 0.8707], ["Lu", 0.8428, 0.1691, 0.7425], ["Lu", 0.9145, 0.7609, 0.7518], ["O", 0.1782, 0.2248, 0.8575], ["O", 0.5349, 0.6932, 0.9202], ["O", 0.5332, 0.9932, 0.6585], ["Si", 0.963, 0.4231, 0.8288], ["O", 0.2776, 0.5305, 0.7758], ["O", 0.4755, 0.9703, 0.9634], ["O", 0.6762, 0.137, 0.9093], ["O", 0.0066, 0.5356, 0.9624], ["O", 0.162, 0.9271, 0.7717], ["O", 0.112, 0.8437, 0.7186], ["Lu", 0.4168, 0.4252, 0.8554], ["O", 0.717, 0.7217, 0.7259], ["O", 0.0127, 0.6606, 0.9126], ["Lu", 0.9907, 0.8278, 0.9231], ["Lu", 0.7651, 0.0917, 0.8624], ["Lu", 0.9973, 0.6655, 0.685], ["O", 0.6578, 0.8433, 0.6589], ["O", 0.8057, 0.3218, 0.7023], ["O", 0.4678, 0.6022, 0.7074], ["Si", 0.6715, 0.6961, 0.9462], ["O", 0.1437, 0.5097, 0.9172], ["O", 0.6815, 0.3113, 0.957], ["Lu", 0.3299, 0.5203, 0.934], ["Si", 0.5095, 0.9024, 0.7412], ["Lu", 0.253, 0.4918, 0.6901], ["O", 0.4649, 0.1716, 0.801], ["O", 0.5147, 0.66, 0.8106], ["O", 0.7514, 0.5974, 0.7877], ["Si", 0.4749, 0.1594, 0.8364], ["Si", 0.9096, 0.0112, 0.8007], ["Lu", 0.9848, 0.1393, 0.6788], ["O", 0.8499, 0.3673, 0.7546], ["O", 0.8386, 0.2056, 0.6536], ["O", 0.5044, 0.5284, 0.7601], ["O", 0.1907, 0.8482, 0.9586], ["O", 0.764, 0.7542, 0.9131], ["O", 0.5072, 0.2989, 0.8535], ["O", 0.6041, 0.3491, 0.7297], ["O", 0.9611, 0.1402, 0.889], ["Si", 0.8132, 0.3287, 0.6668], ["Si", 0.6341, 0.9563, 0.6787], ["O", 0.9735, 0.9825, 0.656], ["O", 0.3475, 0.8757, 0.7407], ["Si", 0.6353, 0.7407, 0.8907], ["O", 0.5242, 0.7725, 0.7539], ["O", 0.5029, 0.4725, 0.66], ["O", 0.0025, 0.6468, 0.7789], ["O", 0.7944, 0.1507, 0.9573], ["Si", 0.1531, 0.246, 0.7334], ["Si", 0.0132, 0.5294, 0.9274], ["O", 0.8313, 0.6623, 0.6591], ["Lu", 0.6129, 0.9471, 0.9311], ["Si", 0.3296, 0.845, 0.948], ["Si", 0.2414, 0.9475, 0.7409], ["Lu", 0.4398, 0.2793, 0.6897], ["O", 0.3298, 0.7024, 0.9604], ["O", 0.2215, 0.2455, 0.7643], ["O", 0.6807, 0.8365, 0.9623], ["O", 0.8825, 0.3771, 0.9169], ["O", 0.382, 0.3888, 0.8055], ["Si", 0.5563, 0.66, 0.7373], ["Si", 0.8828, 0.6018, 0.8043], ["O", 0.9525, 0.4775, 0.6571], ["O", 0.1851, 0.1523, 0.9127], ["O", 0.7989, 0.9628, 0.8288], ["O", 0.7718, 0.0515, 0.6978], ["Lu", 0.0954, 0.5285, 0.7574], ["O", 0.8141, 0.6966, 0.9602], ["O", 0.2469, 0.4789, 0.8377], ["O", 0.0412, 0.0211, 0.9589], ["O", 0.3219, 0.1691, 0.9611], ["O", 0.3427, 0.1437, 0.6575], ["O", 0.6477, 0.8915, 0.8849], ["O", 0.6697, 0.321, 0.6562], ["O", 0.3831, 0.8765, 0.9147], ["Lu", 0.4387, 0.2791, 0.7669], ["O", 0.3428, 0.1088, 0.731], ["O", 0.0116, 0.1022, 0.7247], ["O", 0.1647, 0.6195, 0.7074], ["O", 0.1624, 0.8049, 0.6567], ["O", 0.8588, 0.5723, 0.7225], ["Lu", 0.6587, 0.6654, 0.6789], ["O", 0.2578, 0.7649, 0.8279], ["Si", 0.7707, 0.4047, 0.7293], ["Lu", 0.3974, 0.8993, 0.8668], ["Lu", 0.1081, 0.3711, 0.8799], ["O", 0.8415, 0.459, 0.8222], ["O", 0.5731, 0.0884, 0.8471], ["Lu", 0.1454, 0.9056, 0.8184], ["O", 0.2714, 0.3044, 0.7074], ["O", 0.3193, 0.0265, 0.8473], ["O", 0.1889, 0.3114, 0.9589], ["O", 0.0899, 0.3552, 0.7305], ["O", 0.1406, 0.3327, 0.6576], ["O", 0.5357, 0.5504, 0.9601], ["O", 0.8458, 0.8707, 0.7809], ["Lu", 0.3129, 0.8126, 0.6856], ["Lu", 0.1455, 0.2888, 0.8065], ["O", 0.5193, 0.8764, 0.7052], ["Si", 0.1855, 0.1647, 0.9476], ["Si", 0.7567, 0.2517, 0.9355], ["O", 0.3328, 0.6651, 0.6586], ["O", 0.9283, 0.1478, 0.7838], ["O", 0.0394, 0.4202, 0.7994], ["O", 0.3204, 0.4305, 0.8953]]}, "definitions": "The barrier for holes is the channel's valence edge less the insulator's, and that for electrons is the insulator's conduction edge less the channel's. By our own rule, the glass's valence edge passes over one filled level for every 20 anions, which in oxides usually puts it 0.2 to 0.7 eV under the highest, and with nitrogen can put it further. Its conduction edge passes over up to as many empty levels that are spread over fewer than ten atoms.", "run_times": ["r²SCAN and HSE06 on the channel's crystal (4 atoms): 11 s on 16 vCPUs (Intel Xeon).", "melt, quench and vibrations of the glass with PET-MAD, 6 runs (110 atoms): 1,744 to 3,877 s each on 4 vCPUs (AMD EPYC).", "r²SCAN relaxation of the glass in the DFT code, 6 runs (110 atoms): 116 to 485 s each on 16 vCPUs (AMD EPYC, Intel Xeon).", "levels of the glass in the DFT code, once with HSE06 and twice with dielectric-dependent PBE0, 6 runs (110 atoms): 393 to 853 s each on 16 vCPUs (AMD EPYC, Intel Xeon).", "melt and quench of the insulator on the channel with PET-MAD, 10 runs (287 atoms): 1,226 to 1,706 s each on 16 vCPUs (AMD EPYC).", "r²SCAN relaxation of the stack in the DFT code, 10 runs (377 atoms): 458 to 959 s each on 16 vCPUs (Intel Xeon)."]}